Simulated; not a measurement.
{"series": "Ru(acac)2* (acac is acetylacetonate, C5H7O2), on the clean faces of conductors", "what_changes": "the face", "about": "These values are gathered from the members' own records, and the series may have further members that aren't given here. A pair of members is compared in the methods that have both. The methods disagree on it if two put it in opposite orders, each by more than any stated margin, and it's otherwise too close to tell if one is within that margin. Signs are counted likewise. A percentage is null where the mean size is within the margin. Agreement between methods doesn't show that they're right.", "quantities": [{"quantity": "the energy of Ru(solid) + 10 CH4(g) + 4 H2O(g) → Ru(acac)2* + 17 H2(g), in eV", "methods_and_checks": ["Plane-wave PAW DFT. rev-vdW-DF2 made the structures and vibrations, from starts that learned potentials proposed, and r²SCAN+rVV10, optB88-vdW and RPBE are single points on those structures. optB88-vdW is close kin to rev-vdW-DF2, so their agreement shows little, and RPBE has no dispersion, so it binds large fragments too weakly. A star marks what is adsorbed. Each fragment is alone in its cell on a clean face, where a film that grows is crowded and rough. Energies are electronic, with no zero-point energy unless they say so. Against 9 binding energies of H, O and small molecules on Ru, Rh and Ir, derived from measurements, the mean absolute error was 0.33 eV (29% of the mean size) in rev-vdW-DF2, 0.49 (43%) in r²SCAN+rVV10, 0.33 (29%) in optB88-vdW and 0.29 (25%) in RPBE. In rev-vdW-DF2, all of them were too strong. RPBE's error is mostly that of NH₃ and two alkanes, which it binds too weakly or not at all. In rev-vdW-DF2, 7 differences between them of over 0.2 eV (0.61 on average) were 25% off, and 100% had the right sign. So rev-vdW-DF2 missed our pass mark (0.2 eV and 25%, with differences under 50% off and 85% right in sign). Trends between faces are barely tested. No measured case had a halogen, a precursor or a large ligand, or was on Mo or a compound. In all 26 whole reactions that were checked against tabulated enthalpies (of metal halides, carbonyls and RuO₄), all four methods put the way from the gaseous precursor to the film too far uphill, by a mean 1.6 to 1.9 eV a molecule (47% to 57% of the mean size). Their spread doesn't show this error, and how it's shared among the steps is unknown."], "members": [{"member": "CsCl-type RuSi(110)", "rev-vdW-DF2": 9.81, "r²SCAN+rVV10": 10.84, "optB88-vdW": 9.38, "RPBE": 14.26}, {"member": "Ru(0001)", "rev-vdW-DF2": 8.45, "r²SCAN+rVV10": 9.16, "optB88-vdW": 8.21, "RPBE": 14.07}, {"member": "Ru(10-11)", "rev-vdW-DF2": 7.71, "r²SCAN+rVV10": 8.39, "optB88-vdW": 7.51, "RPBE": 13.05}, {"member": "Ru(10-15)", "rev-vdW-DF2": 6.71, "r²SCAN+rVV10": 7.35, "optB88-vdW": 6.4, "RPBE": 11.42}, {"member": "RuAl(100)", "rev-vdW-DF2": 6.42, "r²SCAN+rVV10": 7.77, "optB88-vdW": 5.71, "RPBE": 10.35}, {"member": "RuAl(110)", "rev-vdW-DF2": 8.51, "r²SCAN+rVV10": 9.41, "optB88-vdW": 8.24, "RPBE": 13.63}], "agreement": {"margin": 0.05, "all methods but RPBE": {"on_each_member's_sign": {"agree": 6, "disagree": 0}, "on_each_pair's_order": {"agree": 13, "disagree": 1, "too_close_to_tell": 1}}, "all methods": {"on_each_member's_sign": {"agree": 6, "disagree": 0}, "on_each_pair's_order": {"agree": 13, "disagree": 2}}, "r²SCAN+rVV10 against rev-vdW-DF2": {"on_each_member's_sign": {"agree": 6, "disagree": 0}, "on_each_pair's_order": {"agree": 14, "disagree": 1}, "mean_difference": 0.885, "mean_absolute_difference_as_percent_of_the_mean_size": 11.2, "mean_absolute_difference_in_changes_between_members_as_percent_of_their_mean_size": 20.7}, "optB88-vdW against rev-vdW-DF2": {"on_each_member's_sign": {"agree": 6, "disagree": 0}, "on_each_pair's_order": {"agree": 14, "disagree": 0, "too_close_to_tell": 1}, "mean_difference": -0.36, "mean_absolute_difference_as_percent_of_the_mean_size": 4.5, "mean_absolute_difference_in_changes_between_members_as_percent_of_their_mean_size": 13.7}, "RPBE against rev-vdW-DF2": {"on_each_member's_sign": {"agree": 6, "disagree": 0}, "on_each_pair's_order": {"agree": 14, "disagree": 1}, "mean_difference": 4.86, "mean_absolute_difference_as_percent_of_the_mean_size": 61.3, "mean_absolute_difference_in_changes_between_members_as_percent_of_their_mean_size": 49.9}}}]}